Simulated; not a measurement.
{"property": "binding energies and charge levels of a defect pair", "host": "monoclinic ZrO₂", "formula": "ZrO2", "space_group": "P2_1/c", "defect": "Ge on a site of Zr next to an interstitial O", "symbol": "Ge_Zr–O_i", "method": "The defects' values and the gaps are calculated by DFT, and not measured. The main ones are the hybrid HSE06's, with PBE0's and r²SCAN's beside them where those were obtained. The program is the DFT code, a plane-wave PAW code, at 420 eV, with one mean-value k-point in each supercell. In every functional the cell is held at r²SCAN's lattice, and the host's sites and the distances between them are r²SCAN's. At each charge r²SCAN relaxed many starts in the small cell (sites, bonds made or broken, spins and random moves), and the best of those in the main cell. HSE06 then relaxed the best few at the charges that might be stable, with further starts where a carrier might settle on one atom. PBE0, whose gap is wider, relaxed HSE06's lowest states again. Charged cells have Kumagai and Oba's correction (Phys. Rev. B 89, 195205), by our own code, with the static permittivity. Band edges are the perfect crystal's in the same functional, a hybrid's from a coarse mesh plus r²SCAN's change to a fine one, and they aren't shifted to the measured gap. As a check of the size, r²SCAN's lowest structures were relaxed again in the large cell. There is no spin–orbit coupling, dispersion term or vibrational energy. Each run's spin is collinear and fixed. Open shells with no net spin were tried only on dangling bonds in a covalent crystal, or where some moments had turned over by themselves. Holes on separate anions were mostly tried only with parallel spins, so their net spin is undecided.", "known_error": "Against 60 measured levels of pairs, most of them in Si and none a deep one in an oxide, this method's HSE06 missed by 0.09 eV on average and by at most 0.42, so close levels or spins may be in the wrong order, and 14 of the 60 came out metastable or at or beyond a band's edge. Against 18 measured binding energies HSE06 missed by 0.21 eV on average and by at most 0.74, nearly always binding too strongly. Other functionals' values weren't checked against measurements. Levels in wide-gap oxides and nitrides are probably less sure, since they move with the share of exact exchange. The large cell moved about 95% of r²SCAN's levels and bindings by 0.09 eV or less, though it tends to move a layered host's further. Searching 61 defects again, with three times the random moves, found a lower state in HSE06 for 5 of them, by 0.2 to 0.5 eV, and at 7 of 183 stable charges.", "definitions": "The two parts are nearest neighbours of their kinds of site, and an interstitial lies beside its partner or on an atom beside it. A binding energy is the separate parts' energy less the pair's, so it's positive where they attract. At a fixed charge the parts share it in the cheapest way that their counted states allow, which may leave a hole (h⁺) or an electron (e⁻) to the crystal. At a given Fermi level each has its own stable charge, and electrons come and go at that level. A neutral defect is the lowest of its neutral state and its charged ones with their carriers given to the crystal, at the band's edge or self-trapped. Each charge has the lowest sites, shape and spin that were found for it, so a level may join states on unlike sites. Levels are thermodynamic. Stable charges, structures and unlabelled values are HSE06's. A level at or just beyond an edge is of a localised state, and may lie inside the real gap, above all where HSE06's is too narrow. Another functional's values are for the same charges, from its own valence band, and may lie outside its own gap. They're left out where no such state was obtained in it, or its lowest isn't counted. A state isn't counted if a carrier has over 30% of its weight spread on the far half of the atoms, so shallow, hydrogen-like levels are missing, and such a donor or acceptor shows as charged across the gap. Nor is one in which the host breaks down at an extreme charge, by joining its anions with more holes than the parts bring or by further atoms leaving their sites, though most that have a milder charge's shape do count, as do most pairs with v_O at +2. Such states weren't searched in full. A state's energy is its cell's less the perfect cell's, with its electrons exchanged at the valence band's top and no reservoir for its atoms. Its nearest atoms are in Å from its middle. An atom's moment is the spin in its share of the cell, which can be a neighbour's dangling bond's. A small v is a vacancy.", "band_gap_eV": {"HSE06": 5.21, "PBE0": 5.97, "r2SCAN": 4.16}, "binding_energies": {"at_fixed_charge": [{"reaction": "Ge_Zr(0) + O_i(+2) → Ge_Zr–O_i(+2)", "binding_eV": {"HSE06": 0.55, "PBE0": 0.56, "r2SCAN": 0.51, "r2SCAN_in_the_large_cell": 0.49}}, {"reaction": "Ge_Zr(0) + O_i(+1) → Ge_Zr–O_i(+1)", "binding_eV": {"HSE06": 0.66, "PBE0": 0.66, "r2SCAN": 0.55, "r2SCAN_in_the_large_cell": 0.53}}, {"reaction": "Ge_Zr(0) + O_i(0) → Ge_Zr–O_i(0)", "binding_eV": {"HSE06": 0.48, "PBE0": 0.47, "r2SCAN": 0.37, "r2SCAN_in_the_large_cell": 0.36}}, {"reaction": "Ge_Zr(0) + O_i(-2) → Ge_Zr–O_i(-2)", "binding_eV": {"HSE06": 0.39, "PBE0": 0.4, "r2SCAN": 0.34, "r2SCAN_in_the_large_cell": 0.4}}, {"reaction": "Ge_Zr(-2) + O_i(-2) → Ge_Zr–O_i(-4)", "binding_eV": {"HSE06": -0.18, "PBE0": -0.18, "r2SCAN": -0.18, "r2SCAN_in_the_large_cell": -0.23}}], "by_fermi_level_in_HSE06": [{"fermi_level": "the host's own trapped hole's", "reaction": "Ge_Zr(+1) + O_i(+2) + e⁻ → Ge_Zr–O_i(+2)", "binding_eV": {"HSE06": 0.14}}, {"fermi_level": "mid-gap", "reaction": "Ge_Zr(0) + O_i(-2) → Ge_Zr–O_i(-2)", "binding_eV": {"HSE06": 0.39}}, {"fermi_level": "the conduction band's bottom", "reaction": "Ge_Zr(-2) + O_i(-2) → Ge_Zr–O_i(-4)", "binding_eV": {"HSE06": -0.18}}], "between_neutral_defects_in_HSE06": {"binding_eV": {"HSE06": 0.48}, "with_their_carriers_in_the_crystal": []}}, "stable_charges_in_HSE06": [2, 1, 0, -2, -4], "charge_transition_levels": [{"transition": "(+2/+1)", "above_valence_band_eV": {"HSE06": 0.89, "PBE0": 1.28, "r2SCAN": 0.11, "r2SCAN_in_the_large_cell": 0.12}, "below_conduction_band_in_HSE06_eV": 4.32}, {"transition": "(+1/0)", "above_valence_band_eV": {"HSE06": 1.13, "PBE0": 1.51, "r2SCAN": 0.5, "r2SCAN_in_the_large_cell": 0.5}, "below_conduction_band_in_HSE06_eV": 4.08}, {"transition": "(0/-2)", "above_valence_band_eV": {"HSE06": 2.52, "PBE0": 2.9, "r2SCAN": 1.68, "r2SCAN_in_the_large_cell": 1.64}, "below_conduction_band_in_HSE06_eV": 2.69}, {"transition": "(-2/-4)", "above_valence_band_eV": {"HSE06": 4.0, "PBE0": 4.38, "r2SCAN": 3.3, "r2SCAN_in_the_large_cell": 3.37}, "below_conduction_band_in_HSE06_eV": 1.21}], "levels_of_metastable_charges_between": [{"transition": "(0/-1)", "above_valence_band_eV": {"HSE06": 3.25, "r2SCAN": 2.17}, "below_conduction_band_in_HSE06_eV": 1.96}, {"transition": "(-1/-2)", "above_valence_band_eV": {"HSE06": 1.8, "r2SCAN": 1.18}, "below_conduction_band_in_HSE06_eV": 3.41}, {"transition": "(-2/-3)", "above_valence_band_eV": {"HSE06": 4.44, "r2SCAN": 3.77}, "below_conduction_band_in_HSE06_eV": 0.77}, {"transition": "(-3/-4)", "above_valence_band_eV": {"HSE06": 3.55, "r2SCAN": 2.83}, "below_conduction_band_in_HSE06_eV": 1.66}], "parts_alone": {"Ge_Zr": {"stable_charges_in_HSE06": [1, 0, -2], "charge_transition_levels": [{"transition": "(+1/0)", "above_valence_band_eV": {"HSE06": 0.58, "PBE0": 0.96, "r2SCAN": 0.04, "r2SCAN_in_the_large_cell": 0.03}, "below_conduction_band_in_HSE06_eV": 4.63}, {"transition": "(0/-2)", "above_valence_band_eV": {"HSE06": 3.71, "PBE0": 4.09, "r2SCAN": 3.04, "r2SCAN_in_the_large_cell": 3.05}, "below_conduction_band_in_HSE06_eV": 1.5}], "levels_of_metastable_charges_between": [{"transition": "(0/-1)", "above_valence_band_eV": {"HSE06": 3.96, "PBE0": 4.35, "r2SCAN": 3.24, "r2SCAN_in_the_large_cell": 3.25}, "below_conduction_band_in_HSE06_eV": 1.25}, {"transition": "(-1/-2)", "above_valence_band_eV": {"HSE06": 3.46, "PBE0": 3.84, "r2SCAN": 2.84, "r2SCAN_in_the_large_cell": 2.84}, "below_conduction_band_in_HSE06_eV": 1.75}]}, "O_i": {"stable_charges_in_HSE06": [2, 0, -2], "charge_transition_levels": [{"transition": "(+2/0)", "above_valence_band_eV": {"HSE06": 0.97, "PBE0": 1.35, "r2SCAN": 0.23, "r2SCAN_in_the_large_cell": 0.24}, "below_conduction_band_in_HSE06_eV": 4.24}, {"transition": "(0/-2)", "above_valence_band_eV": {"HSE06": 2.48, "PBE0": 2.86, "r2SCAN": 1.66, "r2SCAN_in_the_large_cell": 1.66}, "below_conduction_band_in_HSE06_eV": 2.73}], "levels_of_metastable_charges_between": [{"transition": "(+2/+1)", "above_valence_band_eV": {"HSE06": 1.0, "PBE0": 1.39, "r2SCAN": 0.15, "r2SCAN_in_the_large_cell": 0.15}, "below_conduction_band_in_HSE06_eV": 4.21}, {"transition": "(+1/0)", "above_valence_band_eV": {"HSE06": 0.95, "PBE0": 1.32, "r2SCAN": 0.32, "r2SCAN_in_the_large_cell": 0.33}, "below_conduction_band_in_HSE06_eV": 4.26}, {"transition": "(0/-1)", "above_valence_band_eV": {"HSE06": 2.93, "PBE0": 3.31, "r2SCAN": 2.01, "r2SCAN_in_the_large_cell": 2.02}, "below_conduction_band_in_HSE06_eV": 2.28}, {"transition": "(-1/-2)", "above_valence_band_eV": {"HSE06": 2.03, "PBE0": 2.42, "r2SCAN": 1.32, "r2SCAN_in_the_large_cell": 1.31}, "below_conduction_band_in_HSE06_eV": 3.17}]}}, "states": [{"method": "HSE06", "charge": 2, "stable_for_fermi_levels_eV": [0.0, 0.89], "net_spin_μB": 0, "structure": "One O lies between the sites, with 1 O at 1.45 Å and 3 Zr at 2.29 to 2.77 Å. One O lies between the sites, with 1 O at 1.44 Å and 3 Zr at 2.19 to 2.42 Å. One Ge lies 0.38 Å from a 7-fold site of Zr, with 5 O at 1.80 to 2.00 Å. A 3-fold site of O is empty, 1.47 Å from the O, 1.49 Å from the O and 2.24 Å from the Ge.", "energy_eV": {"HSE06": -668.3}, "of_which_Kumagai_Oba_correction_eV": 0.235, "nearest_atoms": ["O -0.63 -1.07 0.61", "O 0.07 0.15 -1.78", "Ge 0.71 0.96 1.49", "O 0.16 -0.81 -2.85", "O -0.35 -0.67 1.97", "O 1.30 1.91 2.89", "O -0.91 1.64 1.10", "O 1.85 -0.27 0.67", "O 1.65 2.21 0.36", "Zr 1.00 -1.64 -0.94", "Zr -1.90 1.03 -0.68", "Zr -2.28 -1.97 1.92", "Zr 1.50 0.71 -3.64", "O -3.10 -0.47 0.61", "O -0.71 -2.69 -1.36", "O -0.70 2.58 -1.35", "O 2.59 -0.47 -1.97", "O -1.15 -3.59 1.33", "O 1.81 -0.60 3.43", "O -2.57 -0.49 -1.99", "O -0.22 1.77 -4.00", "O 2.19 2.15 -2.26"], "next_state_found": {"method": "HSE06", "higher_by_eV": {"HSE06": 0.1}, "net_spin_μB": 0, "structure": "One O lies between the sites, with 2 O at 1.41 to 1.42 Å and 2 Zr at 2.43 to 2.44 Å. One Ge lies 0.47 Å from a 7-fold site of Zr, with 6 O at 1.81 to 2.33 Å. Those two atoms are 2.65 Å apart."}}, {"method": "HSE06", "charge": 1, "stable_for_fermi_levels_eV": [0.89, 1.13], "net_spin_μB": 1, "structure": "One Ge lies 0.58 Å from a 7-fold site of Zr, with 6 O at 1.84 to 1.97 Å. One O lies 0.85 Å from a 3-fold site of O, with 1 O at 1.30 Å and 2 Zr at 2.21 to 2.84 Å. Those two atoms are 2.68 Å apart. Of the host's other atoms, these have drawn apart: Zr–O from 2.07 to 2.83 Å. Its largest moments, in μB, are 0.47 on O and 0.45 on O.", "energy_eV": {"HSE06": -667.413}, "of_which_Kumagai_Oba_correction_eV": 0.048, "nearest_atoms": ["O 0.55 1.21 -0.21", "Ge -0.55 -1.21 0.21", "O 0.48 0.08 -0.87", "O -1.57 -2.42 1.13", "O 1.11 -2.04 0.24", "O -1.19 -2.07 -1.35", "O 0.19 -0.36 1.77", "O -1.92 0.13 0.64", "Zr 2.60 1.94 -0.57", "O 1.37 3.47 0.09", "O 1.67 2.45 -2.42", "O -1.10 2.98 -1.61", "Zr -0.09 1.45 -2.96", "O 3.09 0.36 0.79", "O -1.58 2.79 1.01", "Zr -0.85 1.33 2.38", "O -1.67 0.49 -2.08"], "next_state_found": {"method": "HSE06", "higher_by_eV": {"HSE06": 0.2}, "net_spin_μB": 1, "structure": "One O lies between the sites, with 1 O at 1.30 Å and 3 Zr at 2.20 to 2.89 Å. One Ge lies 0.55 Å from a 7-fold site of Zr, with 6 O at 1.85 to 1.99 Å. Those two atoms are 2.71 Å apart. Of the host's other atoms, these have drawn apart: Zr–O from 2.07 to 2.85 Å. Its largest moments, in μB, are 0.53 on O and 0.36 on O."}}, {"method": "HSE06", "charge": 0, "stable_for_fermi_levels_eV": [1.13, 2.52], "net_spin_μB": 0, "structure": "One Ge lies 0.43 Å from a 7-fold site of Zr, with 5 O at 1.80 to 1.91 Å. One O lies 0.85 Å from a 4-fold site of O, with 1 O at 1.40 Å, 1 Ge at 1.91 Å and 2 Zr at 2.28 to 2.67 Å. Those two atoms are 1.91 Å apart. Of the host's other atoms, these have drawn apart: O–Zr from 2.26 to 3.01 Å.", "energy_eV": {"HSE06": -666.284}, "of_which_Kumagai_Oba_correction_eV": 0, "nearest_atoms": ["Ge 0.45 0.44 0.71", "O -0.45 -0.44 -0.71", "O -0.22 -1.82 -0.64", "O 1.27 1.72 -0.24", "O 1.02 0.95 2.38", "O 1.81 -0.82 0.79", "O -1.15 1.30 1.31", "Zr -1.66 -0.07 -2.61", "O -1.15 1.63 -1.48", "O -1.01 -1.39 1.80", "Zr -2.10 -2.37 0.13", "O -2.72 -1.65 -1.78", "O -0.10 -1.33 -3.49"], "next_state_found": {"method": "HSE06", "higher_by_eV": {"HSE06": 0.05}, "net_spin_μB": 0, "structure": "One Ge lies 0.49 Å from a 7-fold site of Zr, with 6 O at 1.87 to 2.01 Å. One O lies 0.86 Å from a 3-fold site of O, with 1 O at 1.42 Å, 1 Ge at 1.88 Å and 2 Zr at 2.39 to 2.81 Å. Those two atoms are 1.88 Å apart."}}, {"method": "HSE06", "charge": -1, "stable_for_fermi_levels_eV": null, "net_spin_μB": 1, "structure": "One O lies between the sites, with 3 Zr at 2.04 to 2.41 Å, 4 O at 2.46 to 2.60 Å and 1 Ge at 2.53 Å. One O lies between the sites, with 4 O at 2.06 to 2.61 Å and 3 Zr at 2.20 to 2.21 Å. One Ge lies on a 7-fold site of Zr, with 4 O at 1.79 to 1.83 Å. A 3-fold site of O is empty, 1.11 Å from the O, 1.54 Å from the O and 2.29 Å from the Ge. Its largest moments, in μB, are 0.60 on O and 0.36 on O.", "energy_eV": {"HSE06": -663.038}, "of_which_Kumagai_Oba_correction_eV": 0.093}, {"method": "HSE06", "charge": -2, "stable_for_fermi_levels_eV": [2.52, 4.0], "net_spin_μB": 0, "structure": "One O lies between the sites, with 3 Zr at 2.06 to 2.22 Å, 4 O at 2.43 to 2.59 Å and 1 Ge at 2.61 Å. One O lies between the sites, with 3 Zr at 2.02 to 2.27 Å and 4 O at 2.40 to 2.60 Å. One Ge lies on a 7-fold site of Zr, with 4 O at 1.79 to 1.82 Å. A 3-fold site of O is empty, 1.25 Å from the O, 1.33 Å from the O and 2.32 Å from the Ge.", "energy_eV": {"HSE06": -661.24}, "of_which_Kumagai_Oba_correction_eV": 0.324, "nearest_atoms": ["O 0.75 0.99 -0.16", "O -0.29 -0.45 1.53", "Ge -0.57 -0.61 -1.75", "Zr 1.52 -0.83 0.72", "O 0.44 0.63 -2.56", "O 0.81 -1.58 -1.14", "O -1.33 -1.83 -2.85", "O -1.83 0.29 -0.79", "Zr -0.82 1.52 1.06", "Zr 2.00 1.85 -1.78", "Zr -1.35 -0.52 3.54", "O -0.42 1.26 3.21", "O 3.10 0.51 -0.56", "O -1.91 0.64 -3.44", "O 0.75 -2.72 1.34", "O 0.61 2.92 1.55", "O -2.66 0.54 1.93", "O -1.86 -2.30 -0.24", "O -2.23 -2.09 2.36", "O 1.04 3.54 -1.20", "O 0.26 -1.70 4.00", "O 2.48 0.56 2.09"], "next_state_found": {"method": "HSE06", "higher_by_eV": {"HSE06": 0.32}, "net_spin_μB": 0, "structure": "One O lies between the sites, with 3 Zr at 2.08 to 2.18 Å and 6 O at 2.28 to 2.67 Å. One Ge lies on a 7-fold site of Zr, with 5 O at 1.82 to 1.98 Å. Those two atoms are 4.07 Å apart."}}, {"method": "HSE06", "charge": -3, "stable_for_fermi_levels_eV": null, "net_spin_μB": 1, "structure": "One O lies between the sites, with 3 Zr at 2.11 to 2.12 Å and 6 O at 2.34 to 2.67 Å. One Ge lies 0.50 Å from a 7-fold site of Zr, with 3 O at 1.80 to 1.86 Å. Those two atoms are 3.19 Å apart. Its largest moments, in μB, are 0.49 on Ge and 0.10 on O.", "energy_eV": {"HSE06": -656.799}, "of_which_Kumagai_Oba_correction_eV": 0.686}, {"method": "HSE06", "charge": -4, "stable_for_fermi_levels_eV": [4.0, 5.21], "net_spin_μB": 0, "structure": "One O lies between the sites, with 3 Zr at 2.08 to 2.13 Å and 4 O at 2.33 to 2.64 Å. One Ge lies 0.51 Å from a 7-fold site of Zr, with 3 O at 1.90 to 2.00 Å. Those two atoms are 2.97 Å apart. Of the host's other atoms, these have drawn together: Zr–O from 3.61 to 2.76 Å.", "energy_eV": {"HSE06": -653.25}, "of_which_Kumagai_Oba_correction_eV": 1.207, "nearest_atoms": ["O 0.53 1.19 0.70", "Ge -0.53 -1.19 -0.70", "O 0.11 -2.85 -1.38", "O 1.32 -0.58 -0.73", "O -0.17 -1.88 1.15", "Zr 1.73 1.45 -0.98", "Zr -1.15 1.75 1.89", "Zr 1.40 -0.58 1.50", "O 0.04 0.30 2.80", "O -0.35 3.56 1.27", "O 0.13 2.68 -1.45", "O -1.85 0.56 -2.26", "O -2.28 -2.30 -2.47", "O 3.15 0.43 0.64", "O 2.58 3.00 0.34", "O -2.75 -2.35 0.47", "O -2.33 0.61 0.67"], "next_state_found": {"method": "HSE06", "higher_by_eV": {"HSE06": 0.17}, "net_spin_μB": 0, "structure": "One O lies between the sites, with 1 Ge at 2.03 Å, 3 Zr at 2.10 to 2.70 Å and 5 O at 2.38 to 2.68 Å. One O lies between the sites, with 3 Zr at 2.05 to 2.23 Å and 5 O at 2.38 to 2.59 Å. One Ge lies 0.37 Å from a 7-fold site of Zr, with 3 O at 1.89 to 2.03 Å. A 3-fold site of O is empty, 1.01 Å from the O, 1.43 Å from the O and 2.05 Å from the Ge."}}], "search": {"charges_tried": [-6, -5, -4, -3, -2, -1, 0, 1, 2], "r2SCAN_relaxations_in_the_small_cell": 591, "r2SCAN_relaxations_in_the_main_cell": 72, "HSE06_relaxations": 42}, "host_crystal": {"lattice": "relaxed in r²SCAN", "primitive_cell_Å": ["5.1540 0.0000 -0.0098", "0.0000 5.2256 0.0000", "-0.8618 0.0000 5.2606"], "atoms_Å": ["Zr 0.9036 0.2201 1.5249", "Zr 3.3885 5.0055 3.7259", "Zr 3.8195 2.8328 1.0956", "Zr 0.4727 2.3927 4.1552", "O -0.1904 3.8812 2.7459", "O 4.4826 1.3444 2.5049", "O 4.0516 1.2684 5.1352", "O 0.2405 3.9572 0.1156", "O 1.6574 0.8734 3.4432", "O 2.6348 4.3522 1.8076", "O 2.2039 3.4861 4.4379", "O 2.0883 1.7394 0.8129"], "static_permittivity_in_r2SCAN_xx_yy_zz": [22.5, 21.0, 16.8], "supercells": {"small": {"atoms": 72, "nearest_image_Å": 9.6}, "main": {"atoms": 144, "nearest_image_Å": 12.5, "matrix": [[-1, -2, -1], [1, -2, 1], [-2, 1, 1]], "k_point": [0.23, -0.23, 0.208]}, "large": {"atoms": 288, "nearest_image_Å": 16}}}, "notes_on_the_results": {"notes_with_values_in_HSE06_unless_they_name_another_method": ["In HSE06 the host traps a hole by itself, 0.17 eV from the band's edge, so a further one that a defect holds no more than 0.05 eV deeper isn't counted."]}, "run_times": ["search of many r²SCAN relaxations, four at a time, in the small cell, 13 runs (72 to 73 atoms): 894 to 1,520 s each on 16 vCPUs (AMD EPYC).", "r²SCAN relaxation, in the main cell, 73 runs: 39 to 317 s each on 8 vCPUs (AMD EPYC, Intel Xeon).", "HSE06 band edges, in the primitive cell (12 atoms): 15 s on 32 vCPUs (AMD EPYC).", "r²SCAN band edges, in the primitive cell, 2 runs (12 atoms): 4 to 33 s each on 32 vCPUs (AMD EPYC).", "HSE06 relaxation, in the main cell, 43 runs: 6 to 31 s each on one H100.", "HSE06 relaxation, in the main cell, which ended unfinished: 36 s on one H100.", "r²SCAN relaxation, in the large cell, 6 runs: 4 to 10 s each on one H100.", "PBE0 relaxation, in the main cell, 6 runs: 5 to 9 s each on one H100.", "PBE0 band edges, in the primitive cell (12 atoms): 13 s on 32 vCPUs (AMD EPYC)."]}